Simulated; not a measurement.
{"formula": "Na3Ca2US6", "space_group": "C2/m", "property": "relaxed structure and formation energy", "method": {"name": "r²SCAN", "program": "dft", "known_error": "On compounds of Pa to Cm in our tests, with or without rVV10, it missed over 50 measured formation enthalpies by 0.07 to 0.08 eV per atom and 147 volumes by 2.2% on average. Its competing phases and elements may have used any of our builds. Put on one zero, their energies agreed within 0.13 meV per atom in nine of ten, but about one magnetic run in fifty ended in another state."}, "notes": ["A learned potential took the relaxation's first steps, and DFT finished it. No distortion of lower symmetry was looked for, except any that an order of spins or orbitals brings, so the crystal may be unstable against one.", "The values with spin–orbit coupling rest on a further run, with no atom moved and the spins started along c. All the others leave it out. With Pa to Cm we haven't tested the coupling's effect on the formation energy against measurement, and it can differ much between functionals and between programs.", "The hull is built from a list of measured and predicted phases of these elements, in the same method. Most of those were relaxed by a learned potential and then loosely by DFT, which in a few left the potential's cell as it was.", "In our tests the cohesive energies of Th to Cm missed by up to 1 eV per atom.", "A label such as Na1 counts that element's sites, in the structure's order.", "The formation energy is relative to bcc Na, fcc Ca, α-U and orthorhombic S₈.", "Our list of phases has no other structure of this formula, so none was compared.", "A partly filled 5f shell has several states in r²SCAN, and a calculation can end in one that is up to 0.1 eV per atom above the lowest, with another gap and another ranking of the magnetic orders.", "The moments on uranium are the spins alone, without the orbital moment, which opposes the spin and is usually as large or larger. The real moments on uranium, and their order, may be quite different, or they may vanish.", "Uranium has no stable isotope, so this crystal is radioactive.", "Its gap is called direct or indirect in the zone of the magnetic cell, which is twice as large as the crystal's primitive cell and folds its bands. r²SCAN puts the filled 5f levels of uranium too high and the empty ones too low, so the real gap may be much wider than r²SCAN's.", "With spin–orbit coupling a gap in r²SCAN is usually too narrow, so it needn't be nearer the real one than the gap without.", "r²SCAN can choose the wrong magnetic order, or give one to a crystal that really has none."], "structure": {"cell": {"a": 6.953, "b": 12.045, "c": 6.979, "beta": 109.5}, "sites": [["Na", "2a", 0, 0, 0], ["Na", "4g", 0, 0.3317, 0], ["Ca", "4h", 0, 0.1667, 0.5], ["U", "2d", 0, 0.5, 0.5], ["S", "4i", 0.2634, 0, 0.7258], ["S", "8j", 0.2331, 0.3434, 0.7298]], "relaxed_in": "r²SCAN", "before_relaxation": {"source": "a calculated one from the Alexandria database", "space_group": "C2/m", "cell": {"a": 6.979, "b": 12.09, "c": 7.032, "beta": 109.47}, "sites": [["Na", "2a", 0, 0, 0], ["Na", "4g", 0, 0.3318, 0], ["Ca", "4h", 0, 0.1668, 0.5], ["U", "2d", 0, 0.5, 0.5], ["S", "4i", 0.2637, 0, 0.7239], ["S", "8j", 0.2321, 0.3438, 0.7281]]}}, "values": {"formation_energy_eV_per_atom": -1.905, "energy_above_hull_meV_per_atom": 0, "cohesive_energy_eV_per_atom": 4.45, "band_gap_eV": 1.53, "gap_is_direct": true, "least_direct_gap_eV": 1.53, "density_g_per_cm3": 3.49, "volume_Å3_per_atom": 22.96, "magnetic_order": "antiferromagnetic", "kind_of_order_is_decided_in_this_method": true, "net_moment_μB_per_formula_unit": 0.0, "formation_energy_with_spin_orbit_eV_per_atom": -1.913, "band_gap_with_spin_orbit_eV": 1.27, "dimensions_of_bonding": 3, "is_polar": false, "nearest_neighbours_Å": {"U–S": 2.63, "Ca–S": 2.82, "Na–S": 2.87}, "neighbours": {"Na1": "6 S (4 at 2.87 and 2 at 3.06 Å) [NaS₆ octahedron, angles 82 to 98°]", "Na2": "6 S (2 at 2.87, 2 at 2.89 and 2 at 3.02 Å) [NaS₆ octahedron, angles 81 to 95°]", "Ca": "6 S (2 at 2.82 and 4 at 2.83 Å) [CaS₆ octahedron, angles 82 to 95°]", "U": "6 S (2 at 2.63 and 4 at 2.65 Å) [US₆ octahedron]", "S1": "1 U at 2.63 Å, 2 Ca at 2.82 Å and 3 Na (2 at 2.89 and 1 at 3.06 Å)", "S2": "1 U at 2.65 Å, 2 Ca at 2.83 Å and 3 Na (2 at 2.87 and 1 at 3.02 Å)"}, "shortest_distances_of_other_pairs_Å": {"Na–Na": 3.99}, "lowest_mixture_of_other_formulas": [{"formula": "Na3US4", "space_group": "P2/c", "share_of_atoms": 0.667, "formation_energy_eV_per_atom": -1.597, "structure_is_from": "Alexandria"}, {"formula": "CaS", "space_group": "Fm-3m", "share_of_atoms": 0.333, "formation_energy_eV_per_atom": -2.461, "structure_is_from": "the Materials Project"}], "energy_above_that_mixture_meV_per_atom": -20}, "notes_on_the_results": {"notes": ["The lowest orders that were compared lie within 1 meV per magnetic atom of each other, so in this method the crystal would order only below about 10 K, if at all, unless other pairs of spins couple more strongly.", "Through its 6 S, each Na shares edges with 6 Na, 4 Ca and 2 U, and corners with 4 Ca and 2 U. Through its 6 S, Ca shares edges with 6 Na, 3 Ca and 3 U, and corners with 6 Na. Through its 6 S, U shares edges with 6 Na and 6 Ca, and corners with 6 Na.", "The relaxed crystal is itself among the listed phases, one from Alexandria."]}, "run_times": {"relaxation_and_ground_state": ["The learned potential PET-OMat, first guess at the structure, which DFT may not use (12 atoms): 12 s on 4 vCPUs (AMD EPYC).", "r²SCAN single point, 6 runs: from 9 s (12 atoms, 36 k-points, light settings) to 26 s (24 atoms, 18 k-points, spin-polarised, light settings) on 4 vCPUs (Intel Xeon), summing to 1.8 min.", "r²SCAN single point, 7 runs (spin-polarised): from 8 s (24 atoms, 18 k-points, light settings) to 26 s (12 atoms, 135 k-points) on 16 vCPUs, summing to 2.0 min.", "r²SCAN relaxation (12 atoms, 36 k-points, spin-polarised, 7 steps): 59 s on 16 vCPUs (Intel Xeon).", "r²SCAN single point with band energies, 3 runs (24 atoms, spin-polarised): from 17 s (12 k-points, bands at 8 k-points) to 45 s (80 k-points, bands at 55 k-points) on 16 vCPUs (Intel Xeon), summing to 1.7 min.", "r²SCAN+SOC single point with band energies, 2 runs (24 atoms, 12 k-points): 22 s (bands at 8 k-points) and 55 s (with a search for the band edges over many further k-points) on 16 vCPUs.", "Together these used 1.7 vCPU-hours."]}}